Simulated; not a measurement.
{"formula": "K3YF6", "space_group": "P2_1/c", "property": "the optical frequencies, with the atoms that move in each", "method": {"name": "lattice dynamics at Γ, starting from the crystal as relaxed in PBEsol", "program": "our DFT code", "run_in": "PBEsol", "as_run": ["Our DFT code calculated the vibrations at Γ by perturbation theory in PBEsol, for the relaxed crystal."], "in_general": "The harmonic frequencies at the zone centre of the primitive cell are calculated in the ground state's own method and magnetic order, for a metal or an insulator. They leave out the longitudinal shift, anharmonicity and the rest of the zone, so they can't show that a crystal is stable. Against 15 or more crystals' measurements, r²SCAN's and HSE06's highest frequency was typically 2 or 3% off, more if soft. Our DFT code gives the force constants, or VASP the forces on displaced atoms, from which our own scripts take them. The scripts impose the crystal's symmetry and the acoustic sum rule, and find the modes."}, "notes": ["Our DFT code calculated the vibrations at Γ by perturbation theory in PBEsol, for the relaxed crystal."], "values": {"lowest_optical_vibration_at_Γ_in_cm⁻¹": 35, "highest_vibration_at_Γ_without_the_longitudinal_shift_in_cm⁻¹": 459}, "structure": {"cell": {"a": 6.283, "b": 6.538, "c": 10.853, "beta": 124.26}, "sites": [["K", "2a", 0, 0, 0], ["K", "4e", 0.2228, 0.0528, 0.742], ["Y", "2d", 0.5, 0, 0.5], ["F", "4e", 0.1715, 0.1793, 0.4498], ["F", "4e", 0.2499, 0.7333, 0.422], ["F", "4e", 0.3969, 0.0646, 0.2767]], "relaxed_in": "PBEsol", "starting_structure": "a calculated one from the Materials Project"}, "notes_on_the_results": {"notes": ["Optical vibrations at Γ in cm⁻¹, each with the element that has the largest share of its kinetic energy: 35 (61% F), 35 (56% F), 41 (63% F), 54 (80% F), 69 (81% F), 75 (55% K), 76 (51% K), 80 (38% K), 89 (63% K), 95 (68% F), 97 (63% F), 100 (67% F), 101 (71% K), 101 (89% K), 106 (52% K), 108 (57% K), 112 (72% K), 124 (47% F), 127 (70% K), 127 (73% F), 136 (71% K), 138 (53% K), 141 (76% K), 141 (69% K), 147 (55% F), 149 (53% F), 153 (51% F), 155 (52% F), 158 (43% K), 165 (56% K), 167 (46% F), 172 (46% K), 184 (72% F), 186 (72% F), 189 (92% F), 194 (65% F), 205 (100% F), 213 (55% F), 213 (100% F), 214 (86% F), 216 (96% F), 220 (60% F), 223 (53% F), 235 (74% F), 235 (99% F), 356 (100% F), 366 (100% F), 366 (74% F), 368 (100% F), 370 (73% F), 374 (73% F), 389 (72% F), 391 (99% F), 394 (73% F), 407 (69% F), 456 (100% F), 459 (100% F). In a polar crystal these are the transverse frequencies.", "Each element's frequency in cm⁻¹, if one of its atoms moved in every primitive cell, all in step, with the other atoms held, as a root mean square over sites and directions: K 131, Y 231 and F 250. The root mean square of all the frequencies at Γ, with the three acoustic ones as zero, is 219 cm⁻¹."]}, "run_times": {"this_calculation": ["Our DFT code, PBEsol DFPT Γ-point phonons with their ground state (20 atoms, 24 k-points): 33 s on 16 vCPUs (Intel Xeon)."]}}